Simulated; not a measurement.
{"formula": "CsK2Pt3P2", "space_group": "R-3m", "property": "orbital make-up of the electronic states", "method": {"name": "r²SCAN+rVV10, with Löwdin's projections of the states", "program": "our DFT code", "known_error": "In our tests on 61 crystals, our DFT code and VASP agreed within 0.05 eV on a centre and 1 point on a share nine times in ten, but another choice of orbitals often changes a share by 10 to 60% of itself, and typically moves a centre by 0.1 eV, or by 0.3 for an early metal's d and 0.7 for a metal's p."}, "notes": ["Our DFT code projects the states on free atoms' orbitals, made orthogonal by Löwdin's method, and our own script averages over energy, so counts and shares are approximate.", "A shell's centre is the mean energy of the middle 80% of its filled states, over all its element's atoms, and its marks are the means around their 10% and 90% points. Its count includes its share of the bonds, so a formally empty shell has one too.", "Energies are from the Fermi level, and states are counted down to −12 eV, or −17 for Cs 5p, K 3p and P 3p. A shell may have gaps between its marks, so its centre is a mean and needn't be a level. Weight in a distant band can pull a mark far out, and the centre too.", "Densities of states are of both spins, and are converged to about 5%, except beside narrow peaks and in dips. Those at the Fermi level are averaged over about 0.1 eV, so beside a steep edge they take in its tail.", "The empty d shells of Cs and K aren't projected on, though those of Ca, Sr and Ba are. So the other atoms' figures take in part of that weight, and can read up to about a fifth higher than they would beside one of those three.", "The rest of the states lies in shells that aren't named, such as most elements' outer s, or in no orbital, as between the atoms. Most metals' empty p shells aren't projected on, so their neighbours' counts and shares take in part of that weight.", "These states are calculated without spin–orbit coupling, which would split Cs 5p and Pt 5d."], "values": {"filled_shells": {"Cs 5p": {"electrons_per_atom": 5.9, "centre_eV": -9.48, "lower_mark_eV": -9.6, "upper_mark_eV": -9.1}, "K 3p": {"electrons_per_atom": 6.0, "centre_eV": -14.45, "lower_mark_eV": -14.6, "upper_mark_eV": -14.3}, "Pt 5d": {"electrons_per_atom": 9.0, "centre_eV": -3.04, "lower_mark_eV": -5.3, "upper_mark_eV": -1.3}, "P 3p": {"electrons_per_atom": 4.0, "centre_eV": -2.98, "lower_mark_eV": -5.9, "upper_mark_eV": -0.5}}, "states_at_the_fermi_level_per_eV_per_atom": 0.6, "mean_states_per_eV_per_atom_in_ranges_from_the_fermi_level": {"−1.5 to 0 eV": 0.55, "−0.3 to 0 eV": 0.44, "0 to 0.3 eV": 0.44, "0 to 1.5 eV": 0.25}, "shares_at_the_fermi_level_percent": {"P 3p": 46, "Pt 5d": 42, "the rest": 13}, "states_at_the_fermi_level_per_eV_per_atom_of_its_element": {"Pt 5d": 0.67, "P 3p": 1.09}}, "structure": {"cell": {"a": 5.648, "c": 20.798}, "sites": [["Cs", "3a", 0, 0, 0], ["K", "6c", 0, 0, 0.4138], ["Pt", "9d", 0.5, 0, 0.5], ["P", "6c", 0, 0, 0.2477]], "relaxed_in": "r²SCAN+rVV10", "starting_structure": "a calculated one from the Open Quantum Materials Database"}, "ground_state": {"method": "r²SCAN+rVV10", "program": "our DFT code", "energy_above_hull_meV_per_atom": 5, "magnetic_order": "none"}, "notes_on_the_results": {"notes": ["Within 1.5 eV of the Fermi level the density of states, per eV and atom and averaged over about 0.1 eV, is highest (1.10) at −1.40 eV. Within 1.5 eV of the Fermi level it is lowest (0.031) at the upper end of that range."]}, "run_times": {"this_property": ["Our DFT code, r²SCAN+rVV10 single point with density of states (8 atoms, 8×8×8 k-mesh, 14×14×14 k-mesh for the density of states): 41 s on 16 vCPUs (Intel Xeon)."]}}